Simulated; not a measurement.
{"formula": "Sr2Cu4AuSb3", "space_group": "P-4m2", "property": "Mössbauer parameters", "of": {"nucleus": "121Sb"}, "method": {"name": "r²SCAN", "program": "dft", "known_error": "In our tests its isomer shifts missed 16 measured ones by 0.5 mm/s on average, and its quadrupole couplings missed 83 measured ones of various elements, three of them Sb's, by 10% in the median."}, "notes": ["The parameters are for atoms at rest. Velocities are for the γ ray of 37.13 keV. The coupling is eQVzz, for the ground level's tabulated quadrupole moment Q of −543 mb (Stone, IAEA, INDC(NDS)-0833, 2021). A site's number counts its element's sites in the structure's order.", "The isomer shift is against InSb, from the density at the nucleus by a straight line that is fitted to the measured shifts of 16 sites. In our tests that line put InSb itself at +0.47 mm/s, and not at zero. How well it ranks similar crystals hasn't been tested.", "Spin–orbit coupling is left out, which can move the gradients at and beside Au and Sb. In our tests it moved some heavy elements' by next to nothing, and Bi's in Bi₂Se₃ by over half."], "caution": "Some of these results are doubtful; see the notes after them.", "structure": {"cell": {"a": 4.508, "c": 10.603}, "sites": [["Sr", "2g", 0, 0.5, 0.2487], ["Cu", "1a", 0, 0, 0], ["Cu", "1b", 0.5, 0.5, 0], ["Cu", "2g", 0, 0.5, 0.6255], ["Au", "1c", 0.5, 0.5, 0.5], ["Sb", "1d", 0, 0, 0.5], ["Sb", "2g", 0, 0.5, 0.867]], "relaxed_in": "r²SCAN", "starting_structure": "a calculated one from the Alexandria database"}, "values": {"sites": {"Sb1": {"isomer_shift_mm_per_s": 0.4, "quadrupole_coupling_mm_per_s": 10.99, "Vzz_1e21_V_per_m2": -25.1, "asymmetry": 0, "Vzz_axis": "along c"}, "Sb2": {"isomer_shift_mm_per_s": 1.66, "quadrupole_coupling_mm_per_s": -1.41, "Vzz_1e21_V_per_m2": 3.21, "asymmetry": 0.4, "Vzz_axis": "along c (towards a neighbouring Cu)"}}, "mean_isomer_shift_mm_per_s": 1.24}, "ground_state": {"method": "r²SCAN", "program": "dft", "energy_above_hull_meV_per_atom": 49, "magnetic_order": "none"}, "notes_on_the_results": {"notes": ["At Sb2, a coarser mesh of k-points changes the quadrupole coupling by 0.08 mm/s.", "By Löwdin's projections, Sb1's valence shell holds 1.61 s and 3.89 p electrons, of which the p orbital along the axis of Vzz holds 1.40 electrons, and the two across it 1.24 each on average; Sb2's valence shell holds 1.55 s and 4.04 p electrons, of which the p orbital along the axis of Vzz holds 1.33 electrons, and the two across it 1.36 each on average. These counts move charge from anions to cations, so they compare only between sites with like neighbours, and to about 0.03 electron. In our tests an imbalance of under 0.2 electron followed the gradient poorly. In a few test crystals an s electron was worth about −19 mm/s of shift, and a p electron +1."]}, "run_times": {"this_property": ["r²SCAN single point with electric field gradients (10 atoms, 1,960 k-points): 43 s on 16 vCPUs (AMD EPYC).", "r²SCAN single point with electric field gradients (10 atoms, 864 k-points): 64 s on 4 vCPUs (AMD EPYC).", "r²SCAN single point (10 atoms, 384 k-points): 52 s on 4 vCPUs (AMD EPYC).", "Together these used 19 vCPU-minutes."]}}